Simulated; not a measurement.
{"formula": "CaU3Ti8O24", "space_group": "P-1", "property": "orbital make-up of the electronic states", "method": {"name": "r²SCAN+U (U = 1 eV on uranium and 1.4 eV on Ti), with Löwdin's projections of the states", "program": "dft", "known_error": "We haven't tested it with a U on an f shell, and without a U another choice of orbitals often changes a share by 10 to 60% of itself, and typically moves a centre by 0.1 eV, or by 0.3 for an early metal's d and 0.7 for a metal's p."}, "notes": ["The DFT code projects the states on free atoms' orbitals, made orthogonal by Löwdin's method, and our own script averages over energy, so counts and shares are approximate.", "A shell's centre is the mean energy of the middle 80% of its filled states, over all its element's atoms, and its marks are the means around their 10% and 90% points. Its count includes its share of the bonds, so a formally empty shell has one too.", "What a shell has below the lowest energy that is counted, as in the 2s bands of N, O and F, is left out, so its count can be short.", "Energies are from the valence-band top, and states are counted down to −12 eV. A shell may have gaps between its marks, so its centre is a mean and needn't be a level. Weight in a distant band can pull a mark far out, and the centre too.", "The U lowers the filled states of the shell that it acts on and raises the empty ones, so these figures depend on its size.", "In reality the 5f states of U are much changed by spin–orbit coupling and by correlation, which are left out, so their figures are only a rough guide.", "The shares of the highest filled and the lowest empty state are means over any states that are degenerate with them. Those within 0.3 eV can differ, since a flatter band nearby can outweigh that state.", "The rest of the states lies in shells that aren't named, such as most elements' outer s, or in no orbital, as between the atoms. Most metals' empty p shells aren't projected on, so their neighbours' counts and shares take in part of that weight.", "The empty d shell of Ca is projected on for the shares, and not for the counts.", "The d shells of Ca and U are wide enough to take in part of the neighbours' states, so their weight in the filled states can be too high.", "The remaining notes are on the crystal's structure and ground state.", "The ground state's moments on uranium are the spins alone, without the orbital moments that spin–orbit coupling brings. The real moments on uranium, and their order, may be quite different, or they may vanish.", "In our tests on UO₂, CeO₂ and CeF₃, the gap in r²SCAN+U was about 1 to 3 eV too narrow (against the measured gaps in Chen and Kaltsoyannis, J. Phys. Chem. C 126, 11426, 2022; Lukens et al., Chemical Science, 2023; and Itoh et al., Journal of Luminescence, 2009).", "With spin–orbit coupling a gap in r²SCAN+U is usually too narrow, so it needn't be nearer the real one than the gap without.", "r²SCAN+U can choose the wrong magnetic order, or give one to a crystal that really has none."], "caution": "The crystal's structure or ground state is in some doubt; see the notes after the results.", "values": {"filled_shells": {"U 6d": {"electrons_per_atom": 1.4, "centre_eV": -4.97, "lower_mark_eV": -6.0, "upper_mark_eV": -3.1}, "U 5f": {"electrons_per_atom": 2.6, "centre_eV": -2.0, "lower_mark_eV": -4.5, "upper_mark_eV": -0.1}, "Ti 3d": {"electrons_per_atom": 1.9, "centre_eV": -4.85, "lower_mark_eV": -6.0, "upper_mark_eV": -3.1}, "O 2p": {"electrons_per_atom": 4.8, "centre_eV": -3.95, "lower_mark_eV": -5.8, "upper_mark_eV": -2.4}}, "shares_within_0.3_eV_of_the_valence_band_top_percent": {"U 5f": 92, "O 2p": 6, "Ti 3d": 1, "the rest": 1}, "shares_within_0.3_eV_of_the_conduction_band_bottom_percent": {"U 5f": 59, "Ti 3d": 32, "O 2p": 7, "the rest": 3}, "shares_of_the_highest_filled_state_percent": {"U 5f": 92, "O 2p": 6, "Ti 3d": 1, "the rest": 1}, "shares_of_the_lowest_empty_state_percent": {"U 5f": 56, "Ti 3d": 40, "O 2p": 3, "the rest": 1}, "other_spins_edge_below_the_valence_band_top_eV": 1.89, "other_spins_edge_above_the_conduction_band_bottom_eV": 0.37, "top_and_bottom_have_opposite_spins": false}, "structure": {"cell": {"a": 7.453, "b": 7.858, "c": 8.408, "alpha": 99.22, "beta": 111.5, "gamma": 94.96}, "sites": [["Ca", "1a", 0, 0, 0], ["U", "1h", 0.5, 0.5, 0.5], ["U", "2i", 0.2505, 0.7528, 0.7517], ["Ti", "2i", 0.0633, 0.679, 0.2779], ["Ti", "2i", 0.1766, 0.075, 0.4584], ["Ti", "2i", 0.3168, 0.4237, 0.0334], ["Ti", "2i", 0.4341, 0.8252, 0.2151], ["O", "2i", 0.0099, 0.1519, 0.5778], ["O", "2i", 0.0293, 0.1694, 0.2752], ["O", "2i", 0.0996, 0.2593, 0.9395], ["O", "2i", 0.1469, 0.5126, 0.8108], ["O", "2i", 0.2097, 0.6026, 0.4955], ["O", "2i", 0.2583, 0.5905, 0.1994], ["O", "2i", 0.2514, 0.9067, 0.3107], ["O", "2i", 0.3006, 0.8975, 0.0077], ["O", "2i", 0.3517, 0.9925, 0.688], ["O", "2i", 0.3948, 0.2509, 0.5548], ["O", "2i", 0.4697, 0.3339, 0.23], ["O", "2i", 0.4876, 0.3477, 0.9233]], "relaxed_in": "r²SCAN+U (U = 1 eV on uranium and 1.4 eV on Ti)", "starting_structure": "a calculated one from the Materials Project"}, "ground_state": {"method": "r²SCAN+U", "program": "dft", "energy_above_hull_meV_per_atom": 0, "magnetic_order": "ferromagnetic", "kind_of_order_is_decided_in_this_method": false}, "notes_on_the_results": {"notes": ["The remaining notes are on the crystal's structure and ground state.", "The magnetic order is undecided, since the lowest states are too close to rank with confidence.", "The electrons with a U may settle in several states, and this is the lowest that a search found in this cell.", "The ground state's band edges weren't searched for again with spin–orbit coupling, so its gap with that may be too wide."]}, "run_times": {"this_property": ["r²SCAN+U single point with density of states, 2 runs (36 atoms, 4×4×4 k-mesh, 8×8×8 k-mesh for the density of states, spin-polarised): 5.1 to 12 min each on 16 vCPUs.", "Of these, the runs added for the analysis of the shells (methods run: r²SCAN+U) used 3.3 vCPU-hours.", "Of these, the runs added for the analysis of the band edges (methods run: r²SCAN+U) used 81 vCPU-minutes.", "A calculation may also rest on runs that weren't added for it."]}}